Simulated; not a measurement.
{"formula": "Ca3TeO6", "space_group": "P2_1/c", "property": "pair of antisites", "of": {"defect": "Ca and Te on each other's sites", "charge": 0}, "method": {"name": "r²SCAN supercell, relaxed in a fixed cell", "program": "dft", "known_error": "It wasn't checked against measurement; in our tests larger cells changed it by up to 0.52 eV, and may change it by more where the two atoms aren't neighbours or leave their sites."}, "notes": ["Two nearby atoms of unlike elements, from among Ca and Te, were exchanged in a supercell of 80 atoms that repeats every 11.1 Å, and all atoms were relaxed in the fixed cell.", "Only the neutral defect was calculated, though in a crystal with a gap a charged one may cost less.", "An element's sites are numbered in the order in which the structure lists them.", "The values leave out spin–orbit coupling.", "The remaining notes are on the crystal's structure and ground state.", "The gap in r²SCAN is typically 20 to 30% too narrow, by our tests."], "structure": {"cell": {"a": 5.566, "b": 5.812, "c": 9.742, "beta": 124.55}, "sites": [["Ca", "2a", 0, 0, 0], ["Ca", "4e", 0.2288, 0.0549, 0.745], ["Te", "2d", 0.5, 0, 0.5], ["O", "4e", 0.1689, 0.1784, 0.4505], ["O", "4e", 0.26, 0.7258, 0.43], ["O", "4e", 0.3885, 0.0542, 0.2752]], "relaxed_in": "r²SCAN", "starting_structure": "a calculated one from the Materials Project"}, "values": {"energy_to_exchange_two_nearby_atoms_eV": 5.51}, "ground_state": {"method": "r²SCAN", "program": "dft", "energy_above_hull_meV_per_atom": 0, "magnetic_order": "none"}, "notes_on_the_results": {"notes": ["The cheapest pair is Ca2–Te (3.30 Å), whose exchange takes 5.51 eV.", "The mean distance to the atoms that were nearest to each site goes from 2.41 to 2.30 Å with Te on Ca2's site (5 O, which end at 1.91 to 3.60 Å) and from 1.93 to 2.28 Å with Ca on Te's site (6 O, which end at 2.17 to 2.43 Å). Those atoms are each site's nearest before the swap, and needn't be so afterwards. The distances that shorten by 0.4 Å or more, to under 3.6 Å, are 1 O–Te from 2.70 to 1.91 Å, 1 O–Te from 2.40 to 1.91 Å, 1 O–Te from 2.98 to 1.92 Å, 2 Ca–O from 2.98 to 2.43 Å, 1 Ca–O from 4.00 to 2.98 Å, 1 Ca–O from 4.14 to 3.23 Å and 18 more, which may include new bonds. In all, 5 O move by 0.7 to 0.9 Å.", "The crystal's gap in r²SCAN is 4.35 eV, and the swap leaves 6.0 electrons in it, about 0.5 eV above the valence band, and 2.0 empty states in it, about 3.4 eV above the valence band. Further filled levels lie up to about 0.3 eV above the valence band.", "One Ca lies 6.4 Å away, about as far as the supercell reaches, yet its bond to one O, which is 4.9 Å from the defect, goes from 2.26 to 2.47 Å. So the distortion may be that of the defect and its copies together, and a lone one's may differ. A learned potential (PET-OMat) gave DFT its first guesses, and found no other low minimum by pushing the atoms around this pair, leaving aside any in which it goes back. Also relaxed: Ca2–Te (3.36 Å), 1.71 eV higher; Ca2–Te (3.49 Å), 1.77 eV higher. Further pairs were relaxed only with that potential, which puts Ca1–Te (4.02 Å) and Ca1–Te (4.01 Å) higher, though it can misrank them."]}, "run_times": {"this_property": ["The learned potential PET-OMat, relaxations of a supercell with an antisite pair (80 atoms, 5 defect positions): 90 s on 16 vCPUs (AMD EPYC).", "r²SCAN relaxation in a fixed cell, 4 runs (80 atoms, 6 k-points): from 37 s (8 steps) to 69 s (11 steps) on 16 vCPUs (AMD EPYC), summing to 4.0 min.", "r²SCAN single point, 7 runs (80 atoms): from 30 s (6 k-points, spin-polarised) to 42 s (16 k-points) on 16 vCPUs (AMD EPYC), summing to 4.1 min.", "r²SCAN single point, 2 runs (20 atoms): 11 s (24 k-points) and 18 s (64 k-points) on 4 vCPUs (AMD EPYC).", "Together these used 2.6 vCPU-hours.", "Its runs, timed or not, include those on the perfect crystal."]}}